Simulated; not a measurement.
{"formula": "Sc3Co2Ge3", "space_group": "Cmcm", "property": "pair of antisites", "of": {"defect": "two of Co, Ge and Sc on each other's sites", "charge": 0}, "method": {"name": "r²SCAN supercell, relaxed in a fixed cell", "program": "dft", "known_error": "It wasn't checked against measurement; in our tests larger cells changed it by up to 0.52 eV, and may change it by more where the two atoms aren't neighbours or leave their sites."}, "notes": ["An element's sites are numbered in the order in which the structure lists them.", "The remaining notes are on the crystal's structure and ground state.", "r²SCAN puts the magnetic metals Cr, Fe and Co too low in energy beside many of their compounds, so one that has been made can seem unstable, most of all where that element is among its competing phases.", "r²SCAN can give a metal moments that are too large, or that the real one lacks, and can choose the wrong order."], "caution": "Some of these results are doubtful; see the notes after them.", "structure": {"cell": {"a": 4.029, "b": 9.962, "c": 13.129}, "sites": [["Sc", "4c", 0, 0.1429, 0.25], ["Sc", "8f", 0, 0.4179, 0.1108], ["Co", "8f", 0, 0.2873, 0.5874], ["Ge", "4c", 0, 0.8413, 0.25], ["Ge", "8f", 0, 0.116, 0.0429]], "relaxed_in": "r²SCAN", "starting_structure": "a measured one from the Crystallography Open Database"}, "values": {"energy_to_exchange_two_nearby_atoms_eV": null}, "ground_state": {"method": "r²SCAN", "program": "dft", "energy_above_hull_meV_per_atom": 12, "magnetic_order": "antiferromagnetic"}, "notes_on_the_results": {"notes": ["Those differ slightly, which adds to the error of any difference between the runs, and can by itself fail a check.", "Its energy isn't settled. The relaxation of one of its forms didn't finish, and that may lie lower than the rest. In a supercell of 96 atoms that repeats every 10.0 Å, the calculation gave 1.73 eV for the exchange of Co–Ge2 (2.31 Å). The cell's net moment changed by 0.20 μB. A lone swap's energy in this crystal may be very different, so nothing here counts as a value. A learned potential (PET-OMat) finds the crystal itself ready to distort, which may be its own error, so DFT started from the undistorted crystal. Other minima weren't looked for, and one may be lower. Ge1–Sc1 (2.82 Å) doesn't count, since on relaxing one of the two atoms goes back to its own site."]}, "run_times": {"this_property": ["The learned potential PET-OMat, relaxations of a supercell with an antisite pair (96 atoms, 14 defect positions): 55 s on 16 vCPUs (AMD EPYC).", "r²SCAN relaxation in a fixed cell, 14 runs (96 atoms, 12 k-points, spin-polarised): from 4.8 min (4 steps) to 25 min (11 steps) on 16 vCPUs (Intel Xeon), summing to 3.7 h.", "r²SCAN single point, 29 runs (spin-polarised): from 26 s (32 atoms, 36 k-points) to 16 min (96 atoms, 12 k-points) on 16 vCPUs, summing to 3.2 h.", "r²SCAN single point (96 atoms, 96 k-points, spin-polarised): 13 min on 32 vCPUs (Intel Xeon).", "r²SCAN relaxation in a fixed cell (96 atoms, 12 k-points, spin-polarised, 10 steps): 4.0 h on 16 vCPUs (Intel Xeon).", "r²SCAN relaxation in a fixed cell, unfinished (96 atoms, 12 k-points, spin-polarised): 5.0 h on 16 vCPUs (Intel Xeon).", "Together these used 262 vCPU-hours.", "Its runs, timed or not, include those on the perfect crystal."]}}